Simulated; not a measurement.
{"formula": "Ta6GaAl", "space_group": "R-3", "property": "optical response and colour of a metal", "method": {"name": "r²SCAN", "program": "dft", "known_error": "In our tests on 21 metals, its reflectance near 633 nm missed the measured one by 4 percentage points in the median, but by 19 to 28 in copper, TiN and AuAl₂, and in an earlier test by 38 in VN."}, "notes": ["The spectrum is that of independent particles, without local fields or spin–orbit coupling. The free electrons' damping isn't calculated, but taken as 0.1 eV. The transitions between bands are smeared by 0.1 eV, and their lifetimes, which would smooth peaks and dips, are left out.", "A reflectance is a flat surface's at normal incidence, and the colour is that of its mirror reflection in daylight. They and ε are means over polarisations. The film is free-standing and has that mean ε, and the sunlight is AM1.5G. The sphere is far smaller than the wavelength, and a value for a range is a mean over photon energy.", "The lowest plasmon is taken as the first energy at which ε₁ rises through zero with an ε₂ under 2, or under 5 if that zero is sharp. The strongest peak of energy loss can lie far higher. Over 8 eV ε₁ often grazes zero, so the plasmon can be many eV wide, and another zero could have counted. Its energy hasn't been tested against measurement."], "values": {"unscreened_plasma_energy_of_free_electrons_eV": 4.27, "polarisation_of_plasmon_and_onset": "none, as they are those of the mean ε", "lowest_plasmon_eV": 19.89, "interband_onset_eV": null, "reflectance_percent": {"450 nm": 53, "550 nm": 58, "633 nm": 57, "650 nm": 57}, "permittivity_at_633_nm": {"ε1": 2.4, "ε2": 27}, "interband_ε2": {"0.5 eV": 100, "0.75 eV": 58, "1 eV": 29, "1.25 eV": 27, "1.5 eV": 24, "2 eV": 27, "3 eV": 17, "5 eV": 10}, "colour_CIELAB": {"L*": 81, "a*": -3, "b*": 4, "C*": 5}, "sunlight_absorbed_by_an_opaque_piece_percent": 39, "daylight_through_a_10_nm_film_percent": 17, "width_of_hyperbolic_range_eV": 0.0, "absorption_of_a_small_sphere_in_water_um2_per_um3": {"400 to 700 nm": 13, "700 to 1350 nm": 5.1}, "mean_interband_ε2_from_800_to_2500_nm": 43}, "structure": {"cell": {"a": 7.372, "c": 8.809}, "sites": [["Ta", "18f", 0.0059, 0.2582, 0.2451], ["Ga", "3a", 0, 0, 0], ["Al", "3b", 0, 0, 0.5]], "relaxed_in": "r²SCAN", "starting_structure": "a calculated one from the Alexandria database"}, "ground_state": {"method": "r²SCAN", "program": "dft", "energy_above_hull_meV_per_atom": 85, "magnetic_order": "none"}, "notes_on_the_results": {"notes": ["The mean ε₁ first rises through zero at 1.49 eV, but with an ε₂ of 25 that is too damped to count as a plasmon. The lowest zero that is sharp, or has little loss, is the plasmon at 19.89 eV.", "The mean ε₂ of the transitions between bands is already over 1 at 0.3 eV, the lowest energy that is looked at, so no onset is given. A clear window, in which it stays under 1 just above the plasmon, is looked for only where the plasmon lies under 5 eV.", "At 633 nm, depending on the polarisation, it reflects 58% across c and 55% along c, a contrast of 3 points.", "The absorption of a small sphere of it in water has no strong, clear peak between 0.5 and 5 eV, but rises to 48 μm² per μm³ by 5 eV. The sphere's plasmon needs ε₁ near −3.5 and a small ε₂.", "From 3.27 eV to 3.55 eV, ε₁ is negative for one polarisation and positive for another, and that is the widest of several such stretches. But to count as hyperbolic it has to be larger in size than ε₂ in both, and no such range is 0.05 eV wide. Within that stretch it comes nearest at 3.40 eV, where ε is 0.28 + 15i across c and −0.62 + 15i along c."]}, "run_times": {"this_property": ["r²SCAN single point with independent-particle optics (8 atoms, 432 k-points, 121 bands, k·p interpolation between the k-points): 41 s on 4 vCPUs (AMD EPYC)."]}}